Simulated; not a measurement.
{"formula": "KLuS2", "space_group": "R-3m", "property": "lattice thermal conductivity", "of": {"temperature_K": 600}, "method": {"name": "the phonons' Boltzmann equation with three-phonon, four-phonon and isotope scattering, and wave-like tunnelling between branches, on forces from r²SCAN", "program": "The DFT code, phono3py 4.13 and FourPhonon 1.3, with our own scripts for the force constants", "known_error": "In our test of r²SCAN near 300 K on 44 crystals that are bonded in three dimensions, it lay typically 13% above single crystals' measured values and 50% above polycrystals', and one in ten was off by a factor of 2."}, "notes": ["The conductivity is a mean over directions, for the perfect lattice as it is at 0 K, whether or not that survives to this temperature.", "The force constants were fitted to the forces in 108 randomly displaced supercells, with Born charges found by perturbation theory with r²SCAN.", "The strongest bonds set the cubic forces' share, which says little of a loosely held atom.", "The carriers' medians are weighted by the heat that each mode carries, and that of the free path needn't be the product of the other two. These medians follow whichever modes still carry the heat, so more scattering can raise them.", "The carriers' speed along a direction is only its part that way, and the figures that name no direction are of the mean.", "Branches are counted from the lowest at each wavevector.", "The phonons' mesh has 3,969 wavevectors, and a listed mode's share of the heat is that of all its equivalent wavevectors together. The modes nearest Γ also stand for the longer waves that the mesh misses, so their shares, and those of the lowest frequencies, depend on the mesh.", "Tunnelling between branches is in the conductivity, and is left out of the shares of the heat and of the medians.", "Wavevectors q are in the reciprocal axes of the conventional cell.", "The remaining notes are on the crystal's structure and ground state.", "The gap in r²SCAN is typically 20 to 30% too narrow, by our tests."], "caution": "Some of these results are doubtful; see the notes after them.", "values": {"conductivity_W_per_m_K": 2.3, "conductivity_by_axis_W_per_m_K": {"a": 2.8, "b": 2.8, "c": 1.4}, "isotopically_pure_conductivity_W_per_m_K": 2.3, "conductivity_in_100_nm_grains_W_per_m_K": 1.8, "conductivity_by_axis_within_one_100_nm_grain_W_per_m_K": {"a": 2.3, "b": 2.3, "c": 0.91}, "frequency_below_which_heat_is_carried_in_100_nm_grains_cm-1": {"50%": 68, "90%": 131}, "percent_of_heat_by_the_lowest_three_branches_in_100_nm_grains": 83, "lattice_thermal_diffusivity_mm2_per_s": 1.4, "isochoric_heat_capacity_MJ_per_m3_K": 1.65, "heat_carriers": {"median_free_path_nm": 13, "median_speed_km_per_s": 2.3, "median_lifetime_ps": 5.5, "percent_of_heat_capacity_that_carries_half_the_heat": 2.3}, "heat_carriers_along_the_best_direction": {"median_speed_km_per_s": 1.6, "median_lifetime_ps": 5.1, "percent_of_heat_capacity_that_carries_half_the_heat": 1.9}, "heat_carriers_along_the_worst_direction": {"median_speed_km_per_s": 1.7, "median_lifetime_ps": 14, "percent_of_heat_capacity_that_carries_half_the_heat": 0.21}, "frequency_below_which_heat_is_carried_cm-1": {"50%": 61, "90%": 123}, "percent_of_heat_by_frequency_cm-1": {"0 to 20": 11, "20 to 40": 19, "40 to 60": 20, "60 to 80": 19, "80 to 100": 16, "100 to 120": 5, "120 to 140": 4, "140 to 160": 2, "160 to 180": 0, "180 to 200": 0, "over 200": 5}, "percent_of_heat_by_branch": {"1": 24, "2": 29, "3": 33, "4": 4, "5": 3, "6": 2, "7 to 12": 5}, "modes_that_carry_the_most_heat": [{"branch": 3, "at": "q = (1/21, 0, 0)", "equivalent_wavevectors": 6, "frequency_cm-1": 22, "speed_km_per_s": 4.8, "lifetime_ps": 31, "percent_of_heat": 3.4}, {"branch": 2, "at": "q = (1/21, 0, 1/3)", "equivalent_wavevectors": 6, "frequency_cm-1": 18, "speed_km_per_s": 2.7, "lifetime_ps": 85, "percent_of_heat": 2.9}, {"branch": 1, "at": "q = (0, 1/21, 1/3)", "equivalent_wavevectors": 6, "frequency_cm-1": 19, "speed_km_per_s": 2.7, "lifetime_ps": 75, "percent_of_heat": 2.6}, {"branch": 3, "at": "q = (0, 0, 1/3)", "equivalent_wavevectors": 2, "frequency_cm-1": 22, "speed_km_per_s": 4.2, "lifetime_ps": 59, "percent_of_heat": 2.1}, {"branch": 2, "at": "q = (1/21, 0, 0)", "equivalent_wavevectors": 6, "frequency_cm-1": 13, "speed_km_per_s": 2.9, "lifetime_ps": 42, "percent_of_heat": 1.8}, {"branch": 1, "at": "q = (1/21, 0, 1/3)", "equivalent_wavevectors": 6, "frequency_cm-1": 16, "speed_km_per_s": 2.3, "lifetime_ps": 66, "percent_of_heat": 1.6}, {"branch": 3, "at": "q = (0, 1/21, 1/3)", "equivalent_wavevectors": 6, "frequency_cm-1": 28, "speed_km_per_s": 4.0, "lifetime_ps": 16, "percent_of_heat": 1.1}, {"branch": 3, "at": "q = (0, 2/21, 1/3)", "equivalent_wavevectors": 6, "frequency_cm-1": 44, "speed_km_per_s": 4.1, "lifetime_ps": 18, "percent_of_heat": 1.1}], "heat_capacity_weighted_anharmonic_linewidth_percent_of_frequency": 3.9, "cubic_forces_at_classical_thermal_displacements_percent_of_harmonic": 28, "four_phonon_percent_of_heat_carrying_phonons_scattering": 13, "tunnelling_percent_of_conductivity": 5}, "structure": {"cell": {"a": 3.952, "c": 21.904}, "sites": [["K", "3a", 0, 0, 0], ["Lu", "3b", 0, 0, 0.5], ["S", "6c", 0, 0, 0.2331]], "relaxed_in": "r²SCAN", "starting_structure": "a measured one from the Crystallography Open Database"}, "ground_state": {"method": "r²SCAN", "program": "dft", "energy_above_hull_meV_per_atom": 0, "magnetic_order": "none"}, "notes_on_the_results": {"notes": ["The conductivity would be 18% higher without four-phonon scattering, and 2% lower in the relaxation-time approximation.", "Our own correction for the longest sound waves, which phono3py's mesh samples poorly, gives 7% of the conductivity.", "The grains' walls are taken to scatter every phonon. The conductivity in grains includes 0.11 W/(m K) of tunnelling, which was calculated again with the walls' scattering added to the modes' widths. The values by axis within one grain include tunnelling.", "Tunnelling isn't calculated again for the mean values without four-phonon scattering and with one isotope of each element, but is held at 0.11 W/(m K).", "By the fitted force constants, the lowest optical mode at Γ is 101 cm⁻¹, moving the atoms mostly perpendicular to c, with 78% of its kinetic energy on K and 22% on Lu; and the lowest mode of the waves that double the cell, at q = (0, 0, 3/2), is 40 cm⁻¹, moving the atoms mostly perpendicular to c, with 81% of its kinetic energy on Lu and 19% on S. Under 40 cm⁻¹ the fit can be off by tens of cm⁻¹, and can hide a weak instability. A mode can be low because its atoms are heavy, so these shares needn't show which atom is held most loosely.", "A separate calculation of its harmonic spectrum, by frozen waves, found no imaginary mode at its own wavevectors."]}, "run_times": {"this_property": ["Drawing of randomly displaced supercells: 1 s on 4 vCPUs (Intel Xeon).", "r²SCAN single point, 14 runs: from 14 s (32 atoms, 12 k-points) to 25 s (32 atoms, 24 k-points) on 16 vCPUs (AMD EPYC), summing to 4.1 min.", "r²SCAN single point, 98 runs: from 8 s (16 atoms, 2×2×2 k-mesh) to 48 s (24 atoms, 18 k-points) on 4 vCPUs, summing to 40 min.", "r²SCAN DFPT permittivity and Born charges with their ground state (4 atoms, 108 k-points, further k-points of its own for the field's response): 23 s on 4 vCPUs (Intel Xeon).", "phono3py and FourPhonon, phonon Boltzmann transport with three-phonon scattering and randomly sampled four-phonon processes, after a fit of force constants to given forces (4 atoms, 3,969 three-phonon q-points): 3.0 min on 16 vCPUs (AMD EPYC).", "Together these used 4.6 vCPU-hours."]}}